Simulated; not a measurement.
{"formula": "BaMgPdAl", "space_group": "R3m", "property": "relaxed structure and formation energy", "method": {"name": "r²SCAN", "program": "dft", "known_error": "On alloys and other crystals with few anions or none in our tests, it missed measured formation enthalpies by 0.05 eV per atom and volumes by 1.5% on average. Its competing phases and elements may have used any of our builds. Put on one zero, their energies agreed within 0.13 meV per atom in nine of ten, but about one magnetic run in fifty ended in another state."}, "notes": ["A learned potential took the relaxation's first steps, and DFT finished it. No distortion of lower symmetry was looked for, except any that an order of spins or orbitals brings, so the crystal may be unstable against one.", "The hull is built from a list of measured and predicted phases of these elements, in the same method. Most of those were relaxed by a learned potential and then loosely by DFT, which in a few left the potential's cell as it was.", "In our tests the cohesive energies of 22 transition metals missed by 0.4 eV per atom on average, and a compound carries its elements' errors in proportion.", "The states at the Fermi level are averaged over about 0.1 eV.", "Our list of phases has no other structure of this formula, so none was compared."], "values": {"formation_energy_eV_per_atom": -0.437, "energy_above_hull_meV_per_atom": 101, "cohesive_energy_eV_per_atom": 3.3, "band_gap_eV": 0.0, "states_at_fermi_level_per_eV_per_atom": 0.68, "unenhanced_sommerfeld_coefficient_mJ_per_K2_per_mol_of_atoms": 1.61, "density_g_per_cm3": 4.48, "volume_Å3_per_atom": 27.33, "magnetic_order": "none", "dimensions_of_bonding": 3, "is_polar": true, "nearest_neighbours_Å": {"Pd–Al": 2.61, "Mg–Pd": 2.73, "Ba–Mg": 3.46}, "neighbours": {"Ba": "4 Mg (1 at 3.46 and 3 at 3.78 Å), 4 Al (3 at 3.58 and 1 at 3.75 Å) and 3 Pd at 3.71 Å", "Mg": "3 Pd at 2.73 Å, 3 Al at 2.79 Å and 4 Ba (1 at 3.46 and 3 at 3.78 Å)", "Pd": "3 Al at 2.61 Å, 3 Mg at 2.73 Å and 3 Ba at 3.71 Å", "Al": "3 Pd at 2.61 Å, 3 Mg at 2.79 Å and 4 Ba (3 at 3.58 and 1 at 3.75 Å)"}, "lowest_mixture_of_other_formulas": [{"formula": "Mg3Pd2Al", "space_group": "Fd-3m", "share_of_atoms": 0.5, "formation_energy_eV_per_atom": -0.647, "structure_is_by_analogy": true}, {"formula": "BaPdAl2", "space_group": "Cmcm", "share_of_atoms": 0.333, "formation_energy_eV_per_atom": -0.642, "structure_is_by_analogy": true}, {"formula": "Ba", "share_of_atoms": 0.167}], "energy_above_that_mixture_meV_per_atom": 101}, "structure": {"cell": {"a": 4.509, "c": 18.626}, "sites": [["Ba", "3a", 0, 0, 0], ["Mg", "3a", 0, 0, 0.186], ["Pd", "3a", 0, 0, 0.4755], ["Al", "3a", 0, 0, 0.7987]], "relaxed_in": "r²SCAN", "before_relaxation": {"source": "a calculated one from the Alexandria database", "space_group": "R3m", "cell": {"a": 4.507, "c": 18.757}, "sites": [["Ba", "3a", 0, 0, 0], ["Mg", "3a", 0, 0, 0.1896], ["Pd", "3a", 0, 0, 0.476], ["Al", "3a", 0, 0, 0.7967]]}}, "notes_on_the_results": {"notes": ["The formation energy is relative to bcc Ba, hcp Mg, fcc Pd (ferromagnetic in r²SCAN, unlike the real metal; the moments lower that metal by about 10 meV per Pd atom) and fcc Al.", "No moments survive from a start with parallel spins."]}, "run_times": {"relaxation_and_ground_state": ["The learned potential PET-MAD, first guess at the structure, which DFT may not use (4 atoms): 17 s on 4 vCPUs (AMD EPYC).", "r²SCAN single point, 3 runs (4 atoms): from 8 s (320 k-points, spin-polarised, light settings) to 15 s (108 k-points, spin-polarised) on 4 vCPUs, summing to 32 s.", "r²SCAN relaxation (4 atoms, 320 k-points, 6 steps): 21 s on 4 vCPUs (Intel Xeon).", "r²SCAN relaxation (4 atoms, 2,646 k-points, 5 steps): 20 s on 16 vCPUs (Intel Xeon).", "r²SCAN single point with band energies (4 atoms, 500 k-points, bands at 213 k-points): 11 s on 4 vCPUs (AMD EPYC).", "Together these used 11 vCPU-minutes."]}}